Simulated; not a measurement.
{"formula": "MgAl2TiO6", "space_group": "R3", "property": "point defect", "of": {"defect": "Mg vacancy"}, "method": {"name": "DD-RSH-CAM supercell at one k-point, with the atoms held where r²SCAN left them after a search in PBEsol, and corrected for its size", "program": "VASP 6.6.1, with our DFT code for the band gap and the permittivities, and pydefect 0.10.1 for the correction"}, "notes": ["Charges from +4 to −2 were calculated, in a supercell of 80 atoms whose images lie 9.8 Å apart. There, at one mean-value k-point, away from Γ, VASP relaxed 56 defect structures with PBEsol, and then, with r²SCAN, the best at each charge that the defect held. A relaxation stops, often at its first step in the second functional, once it is predicted to gain under 4 meV more in the first or 8 meV in the second, and that gain is counted. One that runs out of steps may have up to 50 meV left. The size correction (after Kumagai and Oba) uses a static permittivity of 13.8 to 15.0 by axis.", "VASP then ran DD-RSH-CAM on six of the defect's structures and on the perfect cell, with the atoms held. Those are the states that were stable in r²SCAN or might become so, and the hybrid hasn't tested any other charge. The valence-band top is the perfect cell's highest level, moved by r²SCAN's step from its k-point to the true top, and the gap of 7.1 eV is DD-RSH-CAM's by our DFT code. DD-RSH-CAM's share of exact exchange falls from 100% at short range to 26% at long range, which is the inverse of the crystal's electronic permittivity, and is half way between at 0.3 Å. Where a band edge is made of d levels whose shell isn't full, DD-RSH-CAM's gap can be far too wide: by 1 to 3 eV in the monoxides from MnO to NiO (Liu et al., 2020, J. Phys.: Condens. Matter 32, 015502). In our tests it is 0.7 eV too wide in TiO₂, whose shell is empty, and in LiCoO₂, whose cobalt has no moment, it is 6.5 eV where HSE06 gives 4.2.", "At a charge of 0 or above, the vacancy's holes can bond the anions around it in many ways. So further starting structures brought those anions together, or moved one towards the empty site. The most promising new structures, if any, were also relaxed in r²SCAN, and count where it finds them clearly lower. A still lower one isn't ruled out.", "Each charge's spin was chosen at a k-point that splits degenerate levels, and in PBEsol unless another came close there, so a higher one may be the true one. Only the nearest neighbours are listed, so longer bonds may be left out.", "The remaining notes are on the crystal's structure and ground state.", "In a wide-gap oxide of Ti, V, Nb, Ta, Mo or W, the gap in r²SCAN is typically 0 to 15% below the measured edge of absorption, by our tests."], "caution": "Some of these results are doubtful; see the notes after them.", "structure": {"cell": {"a": 4.918, "c": 13.263}, "sites": [["Mg", "3a", 0, 0, 0], ["Al", "3a", 0, 0, 0.2132], ["Al", "3a", 0, 0, 0.7088], ["Ti", "3a", 0, 0, 0.5036], ["O", "9b", 0.03, 0.3474, 0.7814], ["O", "9b", 0.0552, 0.7004, 0.2782]], "relaxed_in": "r²SCAN", "starting_structure": "a calculated one from the Alexandria database"}, "values": {"host_band_gap_eV": 7.06, "stable_charges": null, "transition_levels": [{"charges": "+3/+2", "above_valence_band_eV": null, "below_conduction_band_eV": null}, {"charges": "+2/-1", "above_valence_band_eV": null, "below_conduction_band_eV": null}, {"charges": "-1/-2", "above_valence_band_eV": 2.74, "below_conduction_band_eV": 4.31}]}, "ground_state": {"method": "r²SCAN", "program": "our DFT code", "energy_above_hull_meV_per_atom": 46, "magnetic_order": "none"}, "notes_on_the_results": {"notes": ["As the Fermi level rises through the gap, the defect's charge seems to go from +3 to +2, then −1, then −2. (+3/+2) isn't settled, and came out 1.48 eV above the valence-band top and 5.57 eV below the conduction-band bottom. (+2/−1) isn't settled: at a charge of +1, a further electron may well be held like the one before it, but this method can't show by how much. The charge of +2 may not be stable at all, since the state at a charge of 0 may lie lower. The charge of −1 may not be stable at all, since the state at a charge of +1 may lie lower. (−1/−2) lies 2.74 eV above the valence-band top and 4.31 eV below the conduction-band bottom.", "Counting from the valence-band top, the study from r²SCAN's energies, in HSE06's gap of 5.2 eV, has (+3/+2) at 0.63 eV; (+2/−1) unsettled at 1.00 eV; (−1/−2) at 1.94 eV. That puts (+3/+2) 4.61 eV and (−1/−2) 3.30 eV below HSE06's conduction-band bottom. That study's energy at a charge of −1 isn't plain r²SCAN's, whose self-interaction tends to spread a carrier. The trapped hole's energy is taken from its orbital, as calculated in the same structure without that carrier. Not all of that study's levels are settled.", "At a charge of −2, its 6 nearest O (at first 2.00 to 2.16 Å away) move about 0.1 Å outwards. At a charge of −1, with one unpaired electron and 76% of the atoms' spin on one O, its 6 nearest O (at first 2.00 to 2.16 Å away) move about 0.1 Å outwards. At a charge of +2, with two unpaired electrons and 81% of the atoms' spin on two O, one O atom nearby moves 2.1 Å, into the empty site, and then has 1 O at 1.31 Å. At a charge of +3, with one unpaired electron and 87% of the atoms' spin on two O, one O atom nearby moves 2.0 Å, into the empty site, and then has 2 O at 1.33 to 1.42 Å.", "At a charge of +3, DD-RSH-CAM leaves a force of 2.9 eV/Å, net of any in the perfect cell, on an atom, so that state might gain up to some tenths of an eV by relaxing. With self-interaction taken out, the study in r²SCAN traps a hole 1.94 eV from the valence-band top, at a charge of −1. Methods can differ by half an eV or more on such a carrier, even on one structure.", "These further numbers aren't settled. By DD-RSH-CAM's own states, at +4, +3, +2, −1 and −2, (+2/−1) lies 2.09 eV above the valence-band top."], "on_the_method": {"known_error": "This sort of defect wasn't checked systematically, but donors' levels deeper than 0.1 eV were 0.4 eV from measured ones on average, and anion vacancies' 0.2 eV."}}, "run_times": {"this_property": ["Our DFT code, r²SCAN DFPT permittivity and Born charges with their ground state (10 atoms, 100 k-points, further k-points of its own for the field's response): 14 s on 16 vCPUs (Intel Xeon).", "Our DFT code, RPA@r²SCAN dielectric matrix at one q-point with its ground state (10 atoms, 9 k-points, 831 empty bands, 150 eV screening cutoff): 39 s on 4 vCPUs (Intel Xeon).", "Our DFT code, DD-RSH-CAM single point (10 atoms, 4×4×4 k-mesh): 17 s on 16 vCPUs (Intel Xeon).", "Our DFT code, DD-RSH-CAM's screened stand-in single point with band energies (10 atoms, 4×4×4 k-mesh, bands at 2 k-points): 52 s on 16 vCPUs (Intel Xeon).", "Our DFT code, r²SCAN single point (10 atoms, 100 k-points): 6 s on 4 vCPUs (Intel Xeon).", "Our DFT code, HSE06 single point with band energies (10 atoms, 4×4×4 k-mesh, bands at 2 k-points): 18 s on 16 vCPUs (Intel Xeon).", "Our DFT code, r²SCAN single point with band energies (10 atoms, 6×6×6 k-mesh, bands at 4 k-points): 11 s on 4 vCPUs (Intel Xeon).", "Our DFT code, r²SCAN DFPT Γ-point phonons, permittivity and Born charges with their ground state (10 atoms, 100 k-points, further k-points of its own for the field's response): 15 s on 16 vCPUs (Intel Xeon).", "pydefect, finite-size charge corrections, 70 runs: 2 to 4 s each on 4 vCPUs, summing to 2.9 min.", "Its runs, timed or not, include those on the perfect crystal, and the semilocal search for the defect's structures."]}}